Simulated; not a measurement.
{"property": "hyperfine couplings of a paramagnetic defect, as ESR and ENDOR would see them", "host": "bixbyite Y₂O₃", "formula": "Y2O3", "defect": "Mn on a site of Y", "symbol": "Mn_Y", "charge": 0, "spin_S": "2", "lies_on": "site 1 of Y's 2 kinds (6 O at a mean 2.28 Å in the crystal)", "method": "Every coupling is calculated by DFT, and not measured, in the plane-wave PAW program VASP 6.6.1 (a patched build), with the tensors as in Szász, Hornos, Marsman and Gali (Phys. Rev. B 88, 075202). Each is under its method's name: the screened hybrid HSE06; DD-PBE0, an unscreened hybrid with a share of 1/ε∞ = 0.267 of exact exchange (with ε∞ from r²SCAN in our DFT code); the meta-GGA r²SCAN; or the GGA PBEsol. With less exact exchange a trapped carrier tends to spread further. The cell has 160 sites, on r²SCAN's lattice from our DFT code, with the Γ point alone, a cutoff of 400 eV and the PAW files Mn_pv, O and Y_sv. The starting structure and the spin came from an earlier search over sites, shapes and spins, in r²SCAN and HSE06 in our DFT code. HSE06 relaxed it at that spin, aiming at forces under 0.05 eV/Å. Each method was then made self-consistent at that one structure and spin, from HSE06's orbitals. The contact term includes VASP's perturbative term for the core's polarisation at Mn and O, which VASP finds with a GGA's potential in every method. It leaves out the frozen core's polarisation at Y. No zero-field splitting is given, since this method can't give one for spins on heavier atoms or on separate anions. The calculation is scalar-relativistic, with no spin–orbit coupling, and so has no g shift and no orbital term. It has no vibrations either. Nuclear spins, moments and abundances are from EasySpin's table, after Stone (IAEA INDC(NDS)-0658 and 0650).", "lab_check": "For transition-metal guests' own nuclei, the method missed its check against 28 measured couplings: HSE06's median error in a coupling's size was 39%, with 8 within 30%. DD-PBE0's was 39%, r²SCAN's 51% and PBEsol's 48%. Even the 16 d³ and d⁵ ions of V to Fe, which have little orbital moment, were all too small in size in HSE06, by 30 to 57%. The 5 d⁷ and d⁸ ions of Co, Ni and Cu, whose orbital term is left out, were all too large, by 15 to 216%. For nuclei other than transition-metal guests' own, the method passed its check against 73 measured couplings of 45 centres: HSE06's median error in a coupling's size was 7%, with 65 within 30%. DD-PBE0's was 7%, r²SCAN's 10% and PBEsol's 19%. HSE06's median error in 16 measured quadrupole couplings' sizes was 8%, and 58 of 71 centres had the point group of their source's model. Signs weren't checked, and many of the measured values were read from abstracts or from others' tables. Another 8 measured centres have no finished calculation.", "known_error": "In tests in HSE06 on a few centres, the largest coupling of the atom with the most spin changed by up to 7% in a cell twice as large (5 centres, in SiC, AlN, Si₃N₄ and HfO₂), by up to 3% with a higher cutoff and finer grids (9 centres), and by under 1% when relaxed further (10). In the first two of those tests, weaker couplings changed by up to 11% and 6%. All of those were at the Γ point. For five more centres in smaller cells of InGaZnO₄, In₂O₃ and ZnO, three of them at a mean-value point, the higher cutoff and finer grids changed none by over 4%. In narrower gaps the spin reaches further, and the errors are larger: for Se⁺ in Si, in PBEsol, 512 sites on a mesh changed the nearest Si's coupling by about 20%, and a weaker one by over a factor of two. Each PAW file was tested on a few small radicals or free ions, against all-electron X2C in PySCF in the same functional, with the coupling's operator by our own code. Each isotope below has VASP's error in a for the worst test with s-like spin, and for the worst with pure p or d spin, whose a comes from polarisation alone, where there was such a test. Those errors are percentages of the all-electron HSE06 value, and a positive one lies on the side away from zero. With p or d spin, much of r²SCAN's and PBEsol's difference from HSE06 in a is this error in the core's treatment, so b and the atoms' spins compare the functionals more fairly. The field gradients weren't tested in that way. Quadrupole couplings of B, Zn, Ga, Ge and In may be somewhat off. Searching 47 defects again, with three times the random moves, found a state that was over 0.1 eV lower at 5 of their 154 stable charges (3%), all in oxides.", "definitions": "Couplings are for H = S·A·I, with the state's whole spin S, and include the sign of the isotope's magnetic moment. The isotropic part a is the contact term. The axial part b is half of the dipolar principal value of largest size, so an axial tensor has a + 2b along its axis and a − b across it. At g = 2, 28.0 MHz splits a line by 1 mT. Vzz is the electric field gradient's principal value of largest size, and η is |Vxx − Vyy|/|Vzz|. In the methods other than HSE06, b and Vzz are from the principal values whose axes lie nearest to HSE06's. An atom's spin is the net spin, in electrons, of all the space that is nearer to it than to any other atom, so a vacancy's is shared among its neighbours. The parts by angular momentum are those within its PAW sphere, which misses much of a diffuse orbital and can take in some of a neighbour's. Places are in Å from the defect's middle. They and the axes are in the Cartesian frame of the primitive cell below. A small v is a vacancy.", "notes": ["Spin lies in the d shell of Mn. Except in high-spin d⁵ and octahedral d³, the missing orbital term can change its couplings by up to a factor of three, or even their sign."], "structure_in_HSE06": {"in_words": "One Mn lies on a 6-fold site of Y, with 6 O at 2.02 to 2.38 Å.", "atoms_as_element_x_y_z_spin": ["Mn 0.00 0.00 0.00 3.91", "O 1.30 1.29 0.86 -0.01", "O 0.87 -1.34 1.24 -0.01", "O -1.30 -1.29 -0.86 -0.01", "O -0.87 1.34 -1.24 -0.01", "O -1.44 1.08 1.55 0.05", "O 1.44 -1.08 -1.55 0.05"]}, "spin_on_all_atoms_by_element": {"HSE06": {"Mn": 3.91, "O": 0.08, "Y": 0.01}, "DD-PBE0": {"Mn": 3.91, "O": 0.07, "Y": 0.01}, "r²SCAN": {"Mn": 3.85, "O": 0.13, "Y": 0.02}, "PBEsol": {"Mn": 3.73, "O": 0.24, "Y": 0.03}}, "isotopes": {"⁵⁵Mn": {"I": "5/2", "γ/2π_MHz/T": 10.529, "Q_barn": 0.33, "natural_abundance_percent": 100.0, "tests_on_radicals": {"with pure d spin": {"all_electron_a_in_HSE06_MHz": -291, "VASP's_error_percent": {"HSE06": -9, "r²SCAN": 13, "PBEsol": 0}}}}, "¹⁷O": {"I": "5/2", "γ/2π_MHz/T": -5.774, "Q_barn": -0.0256, "natural_abundance_percent": 0.038, "tests_on_radicals": {"with s-like spin": {"all_electron_a_in_HSE06_MHz": -275, "VASP's_error_percent": {"HSE06": 3, "r²SCAN": 15, "PBEsol": 6}}, "with pure p spin": {"all_electron_a_in_HSE06_MHz": -58.8, "VASP's_error_percent": {"HSE06": 5, "r²SCAN": 69, "PBEsol": 19}}, "VASP's_error_in_b_in_HSE06_percent": 2}}, "⁸⁹Y": {"I": "1/2", "γ/2π_MHz/T": -2.095, "natural_abundance_percent": 100.0, "tests_on_radicals": {"with pure d spin": "none", "with s-like spin": {"all_electron_a_in_HSE06_MHz": -782, "VASP's_error_percent": {"HSE06": 3, "r²SCAN": 4, "PBEsol": 3}}, "VASP's_error_in_b_in_HSE06_percent": 8}}}, "about_the_shells": "No symmetry was imposed on the runs. The approximate point group has those of the crystal's operations that keep the nearby atoms within 0.07 Å (0.2 Å in a flexible network, if its bonds match), and the main spins and their couplings within 15%, in HSE06 or on a mesh if one was run. Spins and tensors are averaged over it, since the supercell and its k-point often have less symmetry than the defect. Where they split like nuclei by more than that, the group found is too low. A shell is the nuclei of one element that lie about as far from the defect's middle and whose principal values match within about 5% of the largest, by symmetry or by chance. Its values are their mean, and its place, neighbours and axis are those of one of them. Only the defect's own atoms, those with the most spin and the most strongly coupled are given, and none that lies nearly as close to the defect's image in the next cell. The values are for one frozen structure, whose spin can be gathered on fewer atoms than ESR finds. A real centre that hops or tunnels between like distortions shows their average, and one on another of the host's sites may differ.", "approximate_point_group": "Ci", "shells": [{"nucleus": "⁵⁵Mn", "count": 1, "role": "the defect's own and the one with the most spin in HSE06", "place_Å": "0.00 0.00 0.00", "neighbours": "6 O at 2.02 to 2.38 Å", "spin_on_each_atom": {"HSE06": 3.907, "DD-PBE0": 3.912, "r²SCAN": 3.849, "PBEsol": 3.725}, "spin_in_its_sphere_in_HSE06": {"s": 0.032, "p": 0.025, "d": 3.801}, "isotropic_a_MHz": {"HSE06": -101, "DD-PBE0": -103, "r²SCAN": -74.8, "PBEsol": -81.1}, "core's_part_of_a_in_HSE06_MHz": -252, "axial_b_MHz": {"HSE06": 28.8, "DD-PBE0": 28.9, "r²SCAN": 27.2, "PBEsol": 27.5}, "principal_values_in_HSE06_MHz": [-131, -130, -43.7], "axis_of_b_in_HSE06": "-0.67 0.22 0.71", "quadrupole_coupling_eQVzz/h_MHz": {"HSE06": 23.8, "DD-PBE0": 24.1, "r²SCAN": 21.1, "PBEsol": 20.6}, "η_in_HSE06": 0.82}, {"nucleus": "¹⁷O", "count": 2, "place_Å": "1.44 -1.08 -1.55", "from_the_nearest_atom_with_the_most_spin_Å": 2.38, "neighbours": "3 Y at 2.19 to 2.25 Å and 1 Mn at 2.38 Å", "spin_on_each_atom": {"HSE06": 0.054, "DD-PBE0": 0.053, "r²SCAN": 0.061, "PBEsol": 0.071}, "spin_in_its_sphere_in_HSE06": {"s": 0.004, "p": 0.039}, "isotropic_a_MHz": {"HSE06": -9.07, "DD-PBE0": -9.04, "r²SCAN": -11.0, "PBEsol": -9.76}, "core's_part_of_a_in_HSE06_MHz": 1.55, "axial_b_MHz": {"HSE06": -1.98, "DD-PBE0": -1.97, "r²SCAN": -2.1, "PBEsol": -2.07}, "principal_values_in_HSE06_MHz": [-13.0, -7.15, -7.04], "axis_of_b_in_HSE06": "-0.61 0.49 0.62", "quadrupole_coupling_eQVzz/h_MHz": {"HSE06": -1.7, "DD-PBE0": -1.72, "r²SCAN": -1.84, "PBEsol": -1.78}, "η_in_HSE06": 0.12}, {"nucleus": "¹⁷O", "count": 2, "place_Å": "1.30 1.29 0.86", "from_the_nearest_atom_with_the_most_spin_Å": 2.02, "neighbours": "1 Mn at 2.02 Å and 3 Y at 2.32 to 2.37 Å", "spin_on_each_atom": {"HSE06": -0.008, "DD-PBE0": -0.009, "r²SCAN": 0.0, "PBEsol": 0.021}, "spin_in_its_sphere_in_HSE06": {"s": -0.001, "p": -0.019}, "isotropic_a_MHz": {"HSE06": 0.27, "DD-PBE0": 0.34, "r²SCAN": -1.02, "PBEsol": -0.24}, "core's_part_of_a_in_HSE06_MHz": -0.65, "axial_b_MHz": {"HSE06": 2.07, "DD-PBE0": 2.06, "r²SCAN": 2.01, "PBEsol": 1.78}, "principal_values_in_HSE06_MHz": [4.41, -2.2, -1.4], "axis_of_b_in_HSE06": "0.61 0.65 0.45", "quadrupole_coupling_eQVzz/h_MHz": {"HSE06": -3.54, "DD-PBE0": -3.54, "r²SCAN": -3.51, "PBEsol": -3.3}, "η_in_HSE06": 0.14}, {"nucleus": "¹⁷O", "count": 2, "place_Å": "-0.87 1.34 -1.24", "from_the_nearest_atom_with_the_most_spin_Å": 2.02, "neighbours": "1 Mn at 2.02 Å and 3 Y at 2.33 to 2.35 Å", "spin_on_each_atom": {"HSE06": -0.008, "DD-PBE0": -0.009, "r²SCAN": 0.001, "PBEsol": 0.021}, "spin_in_its_sphere_in_HSE06": {"s": -0.001, "p": -0.019}, "isotropic_a_MHz": {"HSE06": 0.15, "DD-PBE0": 0.22, "r²SCAN": -1.15, "PBEsol": -0.36}, "core's_part_of_a_in_HSE06_MHz": -0.65, "axial_b_MHz": {"HSE06": 2.07, "DD-PBE0": 2.07, "r²SCAN": 2.01, "PBEsol": 1.78}, "principal_values_in_HSE06_MHz": [4.3, -2.19, -1.66], "axis_of_b_in_HSE06": "-0.46 0.66 -0.60", "quadrupole_coupling_eQVzz/h_MHz": {"HSE06": -3.55, "DD-PBE0": -3.55, "r²SCAN": -3.53, "PBEsol": -3.3}, "η_in_HSE06": 0.36}, {"nucleus": "⁸⁹Y", "count": 2, "place_Å": "-2.23 -0.03 -2.57", "from_the_nearest_atom_with_the_most_spin_Å": 3.41, "neighbours": "6 O at 2.24 to 2.35 Å", "spin_on_each_atom": {"HSE06": 0.002, "DD-PBE0": 0.002, "r²SCAN": 0.003, "PBEsol": 0.004}, "spin_in_its_sphere_in_HSE06": {"s": 0.001, "p": 0.001, "d": 0.002}, "isotropic_a_MHz": {"HSE06": -1.29, "DD-PBE0": -1.27, "r²SCAN": -1.46, "PBEsol": -1.77}, "axial_b_MHz": {"HSE06": -0.17, "DD-PBE0": -0.17, "r²SCAN": -0.18, "PBEsol": -0.2}, "principal_values_in_HSE06_MHz": [-1.63, -1.2, -1.03], "axis_of_b_in_HSE06": "0.57 -0.01 0.82"}, {"nucleus": "⁸⁹Y", "count": 4, "place_Å": "0.06 -2.63 -2.27", "from_the_nearest_atom_with_the_most_spin_Å": 3.48, "neighbours": "6 O at 2.20 to 2.37 Å", "spin_on_each_atom": {"HSE06": 0.001, "DD-PBE0": 0.001, "r²SCAN": 0.001, "PBEsol": 0.002}, "spin_in_its_sphere_in_HSE06": {"p": 0.001}, "isotropic_a_MHz": {"HSE06": -0.64, "DD-PBE0": -0.62, "r²SCAN": -0.78, "PBEsol": -1.01}, "axial_b_MHz": {"HSE06": -0.11, "DD-PBE0": -0.11, "r²SCAN": -0.11, "PBEsol": -0.13}, "principal_values_in_HSE06_MHz": [-0.85, -0.54, -0.51], "axis_of_b_in_HSE06": "-0.05 0.79 0.62"}], "agreement_between_methods": {"about": "Each is against HSE06. The overlap is 1 − Σ|s − s′|/Σ(|s| + |s′|) over all atoms, and is 1 where their spins are the same. The counts and the mean are over the shells above that have a principal value of 5 MHz or more in HSE06, and the mean is of the changes' sizes, in the principal value whose axis lies nearest to that of HSE06's largest. DD-PBE0 has nearly HSE06's share of exact exchange in this host, so their agreement is little test.", "DD-PBE0": {"overlap_of_the_atoms'_spins": 1.0, "shells_with_the_same_sign_of_a": "2 of 2", "same_strongest_shell": true, "mean_change_in_the_largest_principal_value_percent": 1}, "r²SCAN": {"overlap_of_the_atoms'_spins": 0.99, "shells_with_the_same_sign_of_a": "2 of 2", "same_strongest_shell": true, "mean_change_in_the_largest_principal_value_percent": 19}, "PBEsol": {"overlap_of_the_atoms'_spins": 0.96, "shells_with_the_same_sign_of_a": "2 of 2", "same_strongest_shell": true, "mean_change_in_the_largest_principal_value_percent": 11}}, "host_crystal": {"space_group": "Ia-3", "primitive_cell_Å": ["5.3045 5.3045 5.3045", "5.3045 -5.3045 -5.3045", "-5.3045 5.3045 -5.3045"], "supercell_matrix": [[-1, 1, 0], [0, -1, 1], [1, 2, 1]], "nearest_image_Å": 15}, "run_times": ["a rough start in PBEsol or PBEsol+U, an HSE06 relaxation, and the couplings in HSE06 and then in the three other methods, in VASP (160 atoms): 21,588 s on 32 vCPUs (Intel Xeon)."]}